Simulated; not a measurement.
{"formula": "Cu2ZnSiTeS3", "space_group": "Cm", "property": "point defect", "of": {"defect": "Li on Zn's site"}, "method": {"name": "r²SCAN supercell at one k-point, searched from several starting structures in PBEsol, corrected for its size, and set against HSE06's band edges", "program": "VASP 6.6.1, with our DFT code for the band edges and the permittivity, and pydefect 0.10.1 for the correction", "known_error": "Twenty-four acceptors' levels were 0.26 eV from measured ones on average, and mostly too deep; formation energies were 0.5 eV off for Schottky and Frenkel pairs, nearly all in halides, and a like calculation of neutral oxygen vacancies was 0.8 eV off."}, "notes": ["Charges from +1 to −1 were calculated, in a supercell of 48 atoms whose images lie 10.1 Å apart. There, at one mean-value k-point, away from Γ, VASP relaxed eight defect structures with PBEsol, and then, with r²SCAN, the best at each charge that the defect held. A relaxation stops, often at its first step in the second functional, once it is predicted to gain under 4 meV more in the first or 8 meV in the second, and that gain is counted. One that runs out of steps may have up to 50 meV left. The size correction (after Kumagai and Oba) uses a static permittivity of 9.5 to 10.7 by axis.", "Only the nearest neighbours are listed, so longer bonds may be left out.", "The remaining notes are on the crystal's structure and ground state.", "r²SCAN puts Cu's and Ag's filled d levels too high, so such a compound's gap is typically 0.6 to 1.1 eV too narrow, and can close."], "caution": "Some of these results are doubtful; see the notes after them.", "structure": {"cell": {"a": 7.723, "b": 7.565, "c": 6.612, "beta": 124.77}, "sites": [["Cu", "4b", 0, 0.2187, 0], ["Zn", "2a", 0.4912, 0, 0.46], ["Si", "2a", 0.9632, 0, 0.4617], ["Te", "2a", 0.3554, 0, 0.7403], ["S", "2a", 0.8618, 0, 0.7052], ["S", "4b", 0.3581, 0.2681, 0.2246]], "relaxed_in": "r²SCAN", "starting_structure": "a calculated one from the Open Quantum Materials Database"}, "values": {"host_band_gap_eV": 1.85, "stable_charges": [0, -1], "transition_levels": [{"charges": "0/-1", "above_valence_band_eV": 0.11, "below_conduction_band_eV": 1.74, "kind": "shallow acceptor"}], "formation_energy_with_fermi_level_at_valence_band_top_eV": {"0": 0.61, "-1": 0.72}, "formation_energy_with_fermi_level_in_mid_gap_eV": -0.2, "growth_for_these_energies": {"favours_the_defect": "most", "chemical_potentials_from_elements_at_0_K_eV": {"Li": -2.05, "Zn": -0.95}, "in_equilibrium_with": ["the phases into which the crystal would decompose, in its place", "solid Cu₄Si from our own calculations", "solid SiS₂ from the Materials Project", "solid ZnTe from the Materials Project", "solid Cu₃SiTe₄ from Alexandria", "solid Cu₂ZnSiS₄ from the Materials Project", "solid Li₂ZnSiS₄ from OQMD"]}}, "ground_state": {"method": "r²SCAN", "program": "our DFT code", "energy_above_hull_meV_per_atom": 50, "magnetic_order": "none"}, "notes_on_the_results": {"notes": ["Aligned by the mean electrostatic potential, HSE06's valence-band top lies 0.56 eV below r²SCAN's, and its conduction-band bottom 0.11 eV above r²SCAN's, whose gap is 1.18 eV with the supercell's settings. These values leave out spin–orbit coupling, which hardly changes the ground state's gap. Unless it is said below, a deep level stays put while those edges move, so its depth changes by that edge's shift.", "The level (0/−1) is shallow: no deeper state of its hole was found by a search that began in PBEsol, and a hydrogen-like model with a calculated band mass of 0.81 free-electron masses binds it by roughly 0.11 eV.", "At a charge of −1, it has 3 S at 2.41 to 2.44 Å and 1 Te at 2.71 Å, where Zn had 3 S at 2.35 to 2.40 Å and 1 Te at 2.60 Å.", "These energies put the crystal 50 meV per atom above its competing phases of other formulas, so it is taken as level with them, which narrows the chemical potentials' range or fixes them.", "With the Fermi level less than 1.12 eV below the conduction-band bottom its energy is below zero, so it would form until it had pushed the Fermi level back. No growth is in equilibrium with so unstable a crystal. Its own atoms' chemical potentials are on average 0.05 eV higher than those that are used, and one element's may be many times that, which would shift the formation energies, but not the levels."]}, "run_times": {"this_property": ["Our DFT code, r²SCAN single point (8 atoms, 60 k-points): 8 s on 4 vCPUs (AMD EPYC).", "Our DFT code, HSE06 single point with band energies (8 atoms, 100 k-points, bands at 3 k-points): 75 s on 16 vCPUs (AMD EPYC).", "Our DFT code, r²SCAN single point with band energies (8 atoms, 128 k-points, bands at 4 k-points): 14 s on 4 vCPUs (AMD EPYC).", "Our DFT code, r²SCAN DFPT Γ-point phonons, permittivity and Born charges with their ground state (8 atoms, 128 k-points, further k-points of its own for the field's response): 55 s on 16 vCPUs (AMD EPYC).", "pydefect, finite-size charge corrections, 7 runs: 2 to 4 s each on 4 vCPUs, summing to 16 s.", "Its runs, timed or not, include those on the perfect crystal, and any on an element, but not those behind its hull of competing phases."]}}